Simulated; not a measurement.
{"material": "amorphous Sn₇₃In₂₇ oxide", "family": "amorphous oxide semiconductors", "design": {"base": "Sn", "second": "In", "second_percent": 27, "third": null, "third_percent": 0, "fourth": null, "fourth_percent": 0}, "nominal_atomic_percent": {"In": 9.42, "O": 65.1, "Sn": 25.48}, "method": "One cell of this glass, which learned potentials quenched from the melt and DFT then relaxed. One cell's values scatter about the glass's. Springs kept the hot anions from pairing. So fast a quench leaves more disorder than a real glass has, and the composition may really crystallise or unmix. VASP then calculated the cells in r²SCAN+rVV10 at one k-point, without spin. A cell counts as relaxed if no force is over 0.15 eV/Å. A learned potential proposes how the ions follow a strain or a field, and directions in which it slides are pinned. That can leave one cell's modulus a fifth too high. The moduli are Voigt's averages, an upper bound. Neighbours are counted within 1.32 times the cation's usual distance to its three nearest anions, and their means are over the cations. The mean bond length averages each kind of bond's median. The formation energy is from the elements' crystals and molecules, whose runs had their own cutoff and k-meshes, with no correction. The electrons' responses are plain r²SCAN's. ε∞ is from our DFT code, by perturbation theory on a 3×3×3 mesh, with the cells as VASP had relaxed them. The ions' part of κ is VASP's, with Born charges from a finite field at one k-point. The spectrum is VASP's, of independent electrons on a 3×3×3 mesh, with the empty bands raised by HSE06's shift. Tauc's line is fitted where α is 30,000 to 200,000 per cm, and no gap is given where it ends well below the cells' lowest transitions. The index is at 633 nm, from our DFT code's ε∞, with that spectrum's dispersion.", "check_against_measurements": {"summary": "Against measurements on dense films and bulk glasses of oxides and oxynitrides, this method's mean error, and its root-mean-square error in a change, were: density 1% low and 5% (45 cases); Young's modulus 18% low and 21% (29 cases); index 1% high and 3% (34 cases); dielectric constant κ 3% low and 37% (76 cases); Tauc gap 13% low and 23% (31 cases, and 1 with no value). Over amorphous materials of all sorts, they were 1% high and 2% for 50 bond lengths, and 1% high and 13% for 53 coordination numbers. No formation energy or thermal conductivity was compared. Those cases had ε∞ from VASP's finite field at one k-point, so the index and κ with our DFT code's ε∞ haven't been compared with measurements.", "properties": {"density": {"bar": "met", "least_change_taken_as_resolved": "12%"}, "Young's modulus": {"bar": "missed, with an error in a change of 21% (23% among films), against a bar of 11% and 64% for predicting no change", "least_change_taken_as_resolved": "26%"}, "refractive index": {"bar": "missed, with an error in a change of 4.1% among films, against a bar of 3.5% and 19% for predicting no change", "least_change_taken_as_resolved": "7%"}, "dielectric constant κ": {"bar": "missed, with an error in a change of 37% (45% among films), against a bar of 15% and 90% for predicting no change", "least_change_taken_as_resolved": "57%"}, "mean bond length": {"bar": "missed, with an error in a change of 2.7% among films, against a bar of 2% and 22% for predicting no change", "least_change_taken_as_resolved": "4%"}, "mean coordination number": {"bar": "missed, with an error in a change of 13% (15% among films), against a bar of 10% and 69% for predicting no change", "least_change_taken_as_resolved": "17%"}}}, "atoms_in_the_cell": {"In": 10, "O": 67, "Sn": 26}, "density_g_per_cm3": 6.618, "youngs_modulus_gpa": 129.53, "mean_coordination": 5.778, "mean_bond_length_angstrom": 2.088, "formation_energy_ev_per_atom": -1.767, "static_dielectric_constant": 13.803, "refractive_index": 2.141, "bulk_modulus_gpa": 127.211, "shear_modulus_gpa": 48.685, "electronic_dielectric_constant": 4.336, "hse06_gap_between_levels_at_gamma_ev": 2.162, "failures": [], "structure_from_the_learned_potential": {"cubic_cell_side_angstrom": 11.006, "positions_angstrom": {"In": [[7.944, 9.543, 2.627], [3.886, 4.799, 6.248], [9.661, 8.214, 5.885], [10.273, 4.406, 0.457], [7.722, 9.477, 8.626], [0.623, 10.183, 4.25], [9.864, 2.869, 7.592], [6.222, 5.453, 3.485], [10.607, 7.732, 9.461], [8.089, 2.519, 2.78]], "O": [[6.449, 8.246, 7.449], [9.781, 0.827, 8.508], [4.185, 0.715, 3.293], [3.219, 4.324, 8.245], [9.656, 8.949, 7.817], [5.988, 6.255, 1.522], [0.211, 5.63, 2.065], [1.965, 0.388, 8.148], [0.903, 9.093, 6.293], [9.877, 2.913, 1.955], [1.519, 3.204, 3.32], [10.062, 9.495, 2.904], [3.621, 9.009, 5.323], [3.645, 8.984, 8.11], [0.406, 8.236, 0.58], [7.234, 10.984, 7.226], [8.213, 4.591, 3.709], [3.603, 3.262, 1.874], [2.162, 0.468, 5.059], [1.382, 8.446, 3.331], [2.856, 4.743, 10.963], [3.721, 8.691, 1.943], [4.437, 4.522, 4.254], [7.984, 0.535, 3.461], [8.527, 7.76, 9.794], [5.188, 7.426, 3.814], [6.165, 10.201, 1.526], [6.453, 6.029, 8.975], [8.541, 7.647, 1.764], [5.683, 4.116, 10.696], [8.212, 10.455, 10.456], [10.809, 0.492, 0.584], [8.275, 5.05, 0.21], [3.106, 6.232, 2.224], [4.226, 6.724, 7.07], [2.653, 3.003, 6.054], [0.706, 3.66, 8.562], [0.144, 5.837, 10.212], [5.899, 10.233, 5.023], [1.265, 6.939, 8.095], [1.081, 3.168, 0.676], [9.929, 10.469, 5.722], [3.373, 1.893, 9.522], [10.945, 1.137, 3.793], [0.504, 9.66, 9.415], [6.606, 6.269, 5.495], [5.637, 10.343, 9.461], [4.802, 1.269, 0.62], [5.783, 7.969, 10.632], [10.671, 3.767, 5.63], [8.109, 2.094, 6.067], [2.437, 6.49, 5.256], [1.929, 0.099, 1.861], [5.805, 3.941, 6.959], [10.277, 6.986, 4.289], [9.066, 6.164, 6.55], [5.348, 1.843, 5.205], [7.753, 1.842, 0.579], [3.432, 6.959, 9.994], [0.374, 1.6, 6.784], [8.243, 4.078, 8.163], [6.267, 3.367, 2.602], [4.474, 0.82, 7.27], [7.918, 8.878, 4.795], [9.472, 3.009, 10.013], [3.145, 10.16, 10.764], [6.699, 1.907, 9.166]], "Sn": [[4.674, 2.68, 3.495], [0.563, 1.781, 2.014], [6.309, 1.948, 7.121], [4.132, 0.123, 5.328], [9.64, 5.214, 4.856], [5.007, 7.493, 8.762], [4.043, 10.648, 1.624], [8.01, 0.099, 5.403], [3.764, 10.832, 8.919], [7.455, 6.876, 0.192], [1.053, 2.305, 5.046], [2.489, 7.888, 6.78], [10.679, 7.637, 2.367], [2.015, 4.583, 1.881], [2.177, 2.458, 7.959], [4.301, 7.092, 0.789], [7.442, 3.617, 10.022], [0.099, 10.59, 7.574], [5.991, 8.262, 5.462], [3.164, 7.636, 3.745], [1.856, 5.379, 9.265], [9.362, 1.084, 10.42], [4.082, 3.095, 10.927], [7.184, 5.476, 7.224], [6.467, 0.417, 10.897], [1.186, 10.018, 0.256]]}}, "structure_relaxed_by_dft": {"cubic_cell_side_angstrom": 11.001, "positions_angstrom": {"In": [[7.95, 9.542, 2.618], [3.884, 4.801, 6.245], [9.66, 8.215, 5.885], [10.275, 4.402, 0.452], [7.723, 9.476, 8.63], [0.629, 10.185, 4.237], [9.859, 2.871, 7.604], [6.22, 5.444, 3.482], [10.602, 7.721, 9.445], [8.093, 2.521, 2.785]], "O": [[6.447, 8.253, 7.444], [9.766, 0.815, 8.512], [4.182, 0.707, 3.297], [3.23, 4.322, 8.24], [9.647, 8.943, 7.818], [5.978, 6.236, 1.518], [0.219, 5.627, 2.057], [1.955, 0.386, 8.141], [0.896, 9.094, 6.289], [9.872, 2.893, 1.928], [1.512, 3.21, 3.327], [10.063, 9.501, 2.88], [3.604, 9.018, 5.31], [3.633, 8.988, 8.105], [0.421, 8.215, 0.582], [7.226, 10.982, 7.225], [8.218, 4.589, 3.702], [3.6, 3.256, 1.883], [2.158, 0.476, 5.054], [1.38, 8.44, 3.32], [2.853, 4.749, 10.961], [3.727, 8.684, 1.936], [4.436, 4.52, 4.256], [7.974, 0.536, 3.457], [8.53, 7.765, 9.81], [5.187, 7.424, 3.814], [6.164, 10.202, 1.532], [6.448, 6.044, 8.973], [8.539, 7.627, 1.775], [5.672, 4.12, 10.664], [8.21, 10.45, 10.47], [10.821, 0.494, 0.572], [8.272, 5.044, 0.209], [3.108, 6.224, 2.228], [4.228, 6.728, 7.066], [2.65, 3.002, 6.046], [0.718, 3.651, 8.559], [0.138, 5.828, 10.19], [5.899, 10.227, 5.028], [1.264, 6.927, 8.075], [1.097, 3.157, 0.67], [9.921, 10.465, 5.718], [3.36, 1.89, 9.532], [10.926, 1.141, 3.79], [0.5, 9.657, 9.416], [6.611, 6.258, 5.489], [5.63, 10.338, 9.458], [4.796, 1.269, 0.619], [5.777, 7.972, 10.634], [10.663, 3.772, 5.636], [8.113, 2.106, 6.072], [2.44, 6.489, 5.245], [1.926, 0.088, 1.878], [5.801, 3.942, 6.958], [10.279, 6.983, 4.289], [9.062, 6.164, 6.554], [5.359, 1.838, 5.204], [7.742, 1.852, 0.574], [3.419, 6.962, 9.982], [0.354, 1.596, 6.777], [8.233, 4.079, 8.167], [6.264, 3.359, 2.606], [4.458, 0.832, 7.272], [7.917, 8.861, 4.785], [9.481, 3.005, 10.001], [3.137, 10.158, 10.761], [6.697, 1.905, 9.162]], "Sn": [[4.672, 2.678, 3.501], [0.573, 1.777, 2.014], [6.305, 1.952, 7.118], [4.129, 0.119, 5.327], [9.635, 5.215, 4.86], [5.002, 7.508, 8.758], [4.047, 10.643, 1.624], [8.009, 0.109, 5.403], [3.754, 10.831, 8.917], [7.449, 6.868, 0.198], [1.041, 2.306, 5.046], [2.485, 7.89, 6.767], [10.673, 7.628, 2.366], [2.017, 4.578, 1.886], [2.191, 2.454, 7.951], [4.292, 7.078, 0.783], [7.443, 3.607, 10.028], [0.096, 10.589, 7.572], [6.005, 8.255, 5.453], [3.164, 7.638, 3.735], [1.86, 5.376, 9.255], [9.361, 1.083, 10.424], [4.076, 3.098, 10.929], [7.177, 5.477, 7.227], [6.463, 0.418, 10.893], [1.184, 10.0, 0.263]]}}, "run_times": ["r²SCAN response to a field in our DFT code, 4 runs (98 to 103 atoms): 28 to 31 s each on one H100."]}